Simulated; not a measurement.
{"property": "energy of a planar fault", "host": "Ti", "host_structure": "hcp", "fault": "I1 stacking fault on (0 0 0 1)", "condition": "−3% of normal strain", "series": ["The I1 stacking fault on (0 0 0 1) in hcp Ti, by normal strain"], "definition": "The energy is the excess over the perfect crystal, for each unit of the fault's area. The strain lies along the normal, with the plane's lattice held. Every functional's energy is at r²SCAN's constant normal stress, and counts the work done against that, which is most of the strain's effect, so their agreement on it says little.", "method": "r²SCAN, with plane waves and PAW, in a periodic cell of 11 atoms with no vacuum, and one fault in its 25 Å. The stacking defines the structure, so none was searched for. The atoms and the cell relaxed along the normal, keeping the threefold symmetry. The plane waves faded out smoothly about a cutoff of 360 eV, with Gaussian smearing of 0.2 eV, and energies are taken to zero width. It was relaxed on 21×21×3 (generalised) k-points, and its energy is on 38×38×5 (generalised). The DFT code's search for lower electronic states ran on each final structure, and included magnetic ones. PBEsol, RPBE and LDA repeated it as single points on r²SCAN's structures, at 330, 330 and 330 eV. The structures were scaled by 0.989 for PBEsol, 1.011 for RPBE and 0.976 for LDA, which brings the pure host to that functional's own volume. There is no spin–orbit coupling, and no vibration or temperature. Neighbours are listed out to 3.51 Å, or to 1.22 times the nearest one's distance if that is more.", "known_errors": "Against measured intrinsic faults in eight fcc metals, three of them from compilations, the median error was 7% (11 mJ/m²) in r²SCAN, 9% in PBEsol and 21% in RPBE. Other stackings weren't checked, nor any hcp metal but Co. Cells half as long again moved 14 faults' energies by 1.2 mJ/m² (0.5%) on average, and at most by 9 (2.5%). A metal's expansion is an estimate, corrected by the finer mesh's stress and a guessed stiffness, and can differ by 0.05 Å from its relaxed structure's. The effect of strain or of carriers hasn't been checked against measurements.", "fault_energy_mJ_per_m2": {"r2SCAN": 217, "PBEsol": 204, "RPBE": 188, "LDA": 213}, "agreement": "The methods agree on the sign. They span 29, or 14% of their mean size.", "at_the_fault_r2SCAN": {"energy_for_each_cell_of_the_plane_meV": 100.9, "area_of_that_cell_ang2": 7.46, "on_the_coarser_mesh_mJ_per_m2": 217, "expansion_along_the_normal_ang": 0.05, "layers_by_cubic_or_hexagonal_stacking": "hhhhhchhhhh", "nearest_inequivalent_atoms": [{"element": "Ti", "height_ang": -4.53, "stacking": "hexagonal", "neighbours_ang": "3 Ti at 2.810, 3 Ti at 2.828, 6 Ti at 2.936"}, {"element": "Ti", "height_ang": -2.26, "stacking": "hexagonal", "neighbours_ang": "6 Ti at 2.829, 6 Ti at 2.936"}, {"element": "Ti", "height_ang": 0.0, "stacking": "cubic", "neighbours_ang": "6 Ti at 2.829, 6 Ti at 2.936"}]}, "perfect_crystal_r2SCAN": {"space_group": "P6_3/mmc (194)", "unstrained_cell_to_which_the_indices_refer": {"a_ang": 2.936, "b_ang": 2.936, "c_ang": 4.639, "alpha": 90.0, "beta": 90.0, "gamma": 120.0}, "bulk_modulus_at_fixed_shape_and_sites_GPa": 117, "stress_xx_yy_zz_GPa_tension_positive": [-2.5, -2.5, -6.3], "atoms": [{"element": "Ti", "neighbours_ang": "6 Ti at 2.817, 6 Ti at 2.936"}]}, "structure_r2SCAN": {"space_group": "R-3m (166)", "cell_ang": [[2.936, 0.0, 0.0], [1.468, 2.543, 0.0], [-1.468, 0.848, 24.797]], "atoms_ang": ["Ti 0.000 0.000 -0.024", "Ti 1.468 0.848 2.225", "Ti 1.468 2.543 4.479", "Ti 1.468 0.848 6.720", "Ti 1.468 2.543 8.985", "Ti 1.468 0.848 11.249", "Ti 0.000 1.695 13.514", "Ti 1.468 0.848 15.778", "Ti 0.000 1.695 18.019", "Ti 1.468 0.848 20.274", "Ti 0.000 1.695 22.523"]}, "run_times": ["r²SCAN relaxation of the perfect crystal, in the DFT code (2 atoms): 17 s on 8 vCPUs (AMD EPYC).", "r²SCAN relaxation of a fault, with single points of it and of the perfect crystal, in the DFT code (11 atoms): 750 s on 16 vCPUs (Intel Xeon).", "PBEsol search for the perfect crystal's volume, in the DFT code (2 atoms): 5 s on 8 vCPUs (AMD EPYC).", "PBEsol single points on r²SCAN's structures, in the DFT code (11 atoms): 93 s on 16 vCPUs (AMD EPYC).", "RPBE search for the perfect crystal's volume, in the DFT code (2 atoms): 7 s on 8 vCPUs (AMD EPYC).", "RPBE single points on r²SCAN's structures, in the DFT code (11 atoms): 62 s on 16 vCPUs (AMD EPYC).", "LDA search for the perfect crystal's volume, in the DFT code (2 atoms): 5 s on 8 vCPUs (AMD EPYC).", "LDA single points on r²SCAN's structures, in the DFT code (11 atoms): 703 s on 16 vCPUs (Intel Xeon)."]}